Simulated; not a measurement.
{"formula": "SmCrS3", "space_group": "Pnma", "property": "lattice thermal conductivity", "of": {"temperature_K": 600}, "method": {"name": "the phonons' Boltzmann equation with three-phonon, four-phonon and isotope scattering but none by spins, and wave-like tunnelling between branches, on forces from r²SCAN", "program": "Our DFT code, phono3py 4.13 and FourPhonon 1.3, with our own scripts for the force constants", "known_error": "In our test of r²SCAN near 300 K on 44 crystals that are bonded in three dimensions, it lay typically 13% above single crystals' measured values and 50% above polycrystals', and one in ten was off by a factor of 2. None of those was a metal or a magnet, or held hydrogen."}, "notes": ["The conductivity is a mean over directions, for the perfect lattice as it is at 0 K, whether or not that survives to this temperature.", "The force constants were fitted to the forces in 70 randomly displaced supercells, with Born charges found by perturbation theory in our DFT code with PBEsol+U, on the crystal as relaxed in that, with a U of 2.8 eV on Cr.", "The forces are those of the antiferromagnetic state that was calculated, at 0 K. Heat that the spins carry is left out, and so is their scattering of phonons. That scattering would lower the lattice's part, above all where the spins are disordered. In our test at 300 K, MnF₂, MnO and MnTe, and NiO and Fe₂O₃ with a U, came out at 0.7 to 1.4 times their measured conductivities, but Cr₂O₃ at 3.4 times.", "The strongest bonds set the cubic forces' share, which says little of a loosely held atom.", "The carriers' medians are weighted by the heat that each mode carries, and that of the free path needn't be the product of the other two. These medians follow whichever modes still carry the heat, so more scattering can raise them.", "The carriers' speed along a direction is only its part that way, and the figures that name no direction are of the mean.", "Branches are counted from the lowest at each wavevector.", "The phonons' mesh has 273 wavevectors, and a listed mode's share of the heat is that of all its equivalent wavevectors together. The modes nearest Γ also stand for the longer waves that the mesh misses, so their shares, and those of the lowest frequencies, depend on the mesh.", "Tunnelling between branches is in the conductivity, and is left out of the shares of the heat and of the medians.", "The 4f levels of Sm, which scatter phonons and hold heat in a real crystal, are left out.", "The heat capacity and the diffusivity too are the vibrations' alone.", "Wavevectors q are in the reciprocal axes of the conventional cell.", "Our tests of these vibrations against measurement had no crystal with a partly filled 4f shell in the core.", "The remaining notes are on the crystal's structure and ground state.", "The measured crystal that matches it was made under high pressure, and may be only metastable at normal pressure.", "Sm is calculated as trivalent, with its 4f electrons held in the core, so their moment and levels are left out. Its PAW file is pslibrary's, regenerated with an added f projector that was set by agreement with VASP.", "Sm's empty 4f level may really lie below the conduction band, and narrow the gap.", "r²SCAN can choose the wrong magnetic order, or give one to a crystal that really has none."], "caution": "The crystal's structure or ground state is in some doubt; see the notes after the results.", "structure": {"cell": {"a": 7.668, "b": 3.749, "c": 13.037}, "sites": [["Sm", "4c", 0.0908, 0.25, 0.1712], ["Cr", "4c", 0.345, 0.25, 0.949], ["S", "4c", 0.1943, 0.25, 0.7894], ["S", "4c", 0.3394, 0.25, 0.5058], ["S", "4c", 0.4833, 0.25, 0.1113]], "relaxed_in": "r²SCAN", "starting_structure": "a calculated one from the Materials Project"}, "values": {"conductivity_W_per_m_K": 2.2, "conductivity_by_axis_W_per_m_K": {"a": 1.4, "b": 3.5, "c": 1.7}, "isotopically_pure_conductivity_W_per_m_K": 2.3, "conductivity_in_100_nm_grains_W_per_m_K": 1.8, "conductivity_by_axis_within_one_100_nm_grain_W_per_m_K": {"a": 1.2, "b": 3.0, "c": 1.4}, "frequency_below_which_heat_is_carried_in_100_nm_grains_cm-1": {"50%": 72, "90%": 218}, "percent_of_heat_by_the_lowest_three_branches_in_100_nm_grains": 41, "lattice_thermal_diffusivity_mm2_per_s": 1.0, "isochoric_heat_capacity_MJ_per_m3_K": 2.15, "heat_carriers": {"median_free_path_nm": 14, "median_speed_km_per_s": 2.7, "median_lifetime_ps": 4.6, "percent_of_heat_capacity_that_carries_half_the_heat": 0.83}, "heat_carriers_along_the_best_direction": {"median_speed_km_per_s": 2.0, "median_lifetime_ps": 2.9, "percent_of_heat_capacity_that_carries_half_the_heat": 1.6}, "heat_carriers_along_the_worst_direction": {"median_speed_km_per_s": 2.0, "median_lifetime_ps": 6.6, "percent_of_heat_capacity_that_carries_half_the_heat": 0.25}, "frequency_below_which_heat_is_carried_cm-1": {"50%": 61, "90%": 193}, "percent_of_heat_by_frequency_cm-1": {"0 to 50": 37, "50 to 100": 30, "100 to 150": 15, "150 to 200": 8, "200 to 250": 2, "250 to 300": 4, "over 300": 3}, "percent_of_heat_by_branch": {"1": 16, "2": 16, "3": 17, "4": 5, "5": 10, "6": 1, "7 to 60": 35}, "modes_that_carry_the_most_heat": [{"branch": 3, "at": "q = (0, 1/13, 0)", "equivalent_wavevectors": 2, "frequency_cm-1": 40, "speed_km_per_s": 5.7, "lifetime_ps": 26, "percent_of_heat": 6.0}, {"branch": 3, "at": "q = (1/7, 0, 0)", "equivalent_wavevectors": 2, "frequency_cm-1": 30, "speed_km_per_s": 4.7, "lifetime_ps": 20, "percent_of_heat": 2.7}, {"branch": 3, "at": "q = (1/7, 1/13, 0)", "equivalent_wavevectors": 4, "frequency_cm-1": 52, "speed_km_per_s": 5.2, "lifetime_ps": 8.1, "percent_of_heat": 2.6}, {"branch": 3, "at": "q = (0, 0, 1/3)", "equivalent_wavevectors": 2, "frequency_cm-1": 49, "speed_km_per_s": 5.4, "lifetime_ps": 8.7, "percent_of_heat": 2.5}, {"branch": 5, "at": "q = (1/7, 0, 1/3)", "equivalent_wavevectors": 4, "frequency_cm-1": 59, "speed_km_per_s": 5.0, "lifetime_ps": 6.7, "percent_of_heat": 2.5}, {"branch": 5, "at": "q = (0, 1/13, 1/3)", "equivalent_wavevectors": 4, "frequency_cm-1": 61, "speed_km_per_s": 5.1, "lifetime_ps": 6.3, "percent_of_heat": 2.3}, {"branch": 2, "at": "q = (1/7, 1/13, 1/3)", "equivalent_wavevectors": 8, "frequency_cm-1": 43, "speed_km_per_s": 3.2, "lifetime_ps": 9.2, "percent_of_heat": 2.3}, {"branch": 1, "at": "q = (1/7, 1/13, 0)", "equivalent_wavevectors": 4, "frequency_cm-1": 28, "speed_km_per_s": 2.9, "lifetime_ps": 22, "percent_of_heat": 2.3}], "heat_capacity_weighted_anharmonic_linewidth_percent_of_frequency": 2.6, "cubic_forces_at_classical_thermal_displacements_percent_of_harmonic": 22, "four_phonon_percent_of_heat_carrying_phonons_scattering": 10, "tunnelling_percent_of_conductivity": 12}, "ground_state": {"method": "r²SCAN", "program": "our DFT code", "energy_above_hull_meV_per_atom": 0, "magnetic_order_without_4f_moments": "antiferromagnetic"}, "notes_on_the_results": {"notes": ["The conductivity would be 10% higher without four-phonon scattering, and unchanged in the relaxation-time approximation.", "Our own correction for the longest sound waves, which phono3py's mesh samples poorly, gives 13% of the conductivity.", "The grains' walls are taken to scatter every phonon. The conductivity in grains includes 0.27 W/(m K) of tunnelling, which was calculated again with the walls' scattering added to the modes' widths. The values by axis within one grain include tunnelling.", "Tunnelling isn't calculated again for the mean values without four-phonon scattering and with one isotope of each element, but is held at 0.27 W/(m K).", "By the fitted force constants, the lowest optical mode at Γ is 63 cm⁻¹, moving the atoms mostly along a, with 92% of its kinetic energy on Sm; and the lowest mode of the waves that double the cell, at q = (0, 0, 1/2), is 39 cm⁻¹, moving the atoms mostly along a, with 59% of its kinetic energy on Sm, 27% on S and 14% on Cr. Under 40 cm⁻¹ the fit can be off by tens of cm⁻¹, and can hide a weak instability. A mode can be low because its atoms are heavy, so these shares needn't show which atom is held most loosely.", "A separate calculation of its harmonic spectrum, by frozen waves, found no imaginary mode at its own wavevectors.", "The remaining notes are on the crystal's structure and ground state.", "Against the structure on which the magnetic orders were first compared, the lowest one's relaxation strains the crystal by up to 1.6% and shifts atoms by up to 0.07 Å.", "Without a U, the gap in r²SCAN of a compound with moments on an open d shell can be several times too narrow."]}, "run_times": {"this_property": ["Drawing of randomly displaced supercells: 2 s on 4 vCPUs (AMD EPYC).", "Our DFT code, r²SCAN single point, 74 runs (spin-polarised): from 21 s (60 atoms, 2×2×2 k-mesh) to 2.2 min (100 atoms, 12 k-points) on 16 vCPUs (AMD EPYC), summing to 62 min.", "Our DFT code, PBEsol+U single point, 12 runs (20 atoms, spin-polarised): from 15 s (16 k-points, light settings) to 61 s (24 k-points) on 4 vCPUs (AMD EPYC), summing to 7.3 min.", "Our DFT code, PBEsol+U single point, 2 runs (20 atoms, spin-polarised): 40 s (112 k-points) and 51 s (128 k-points) on 16 vCPUs (AMD EPYC).", "Our DFT code, PBEsol+U search for the lowest filling of the orbitals, 2 runs (20 atoms, 8 k-points, spin-polarised, light settings): 11 to 16 s each on 4 vCPUs (AMD EPYC).", "Our DFT code, PBEsol+U relaxation (20 atoms, 60 k-points, spin-polarised, 7 steps): 2.5 min on 16 vCPUs (AMD EPYC).", "Our DFT code, PBEsol+U single point with band energies, 2 runs (20 atoms, 112 k-points, spin-polarised): 39 s (bands at 4 k-points) and 73 s (bands at 96 k-points) on 16 vCPUs (AMD EPYC).", "Our DFT code, PBEsol+U DFPT permittivity and Born charges with their ground state (20 atoms, 112 k-points, 1,080-point k-mesh for the field's response in a reduced basis, spin-polarised): 12 min on 32 vCPUs (AMD EPYC).", "phono3py and FourPhonon, phonon Boltzmann transport with three-phonon scattering and randomly sampled four-phonon processes, after a fit of force constants to given forces (20 atoms, 273 three-phonon q-points): 4.2 min on 16 vCPUs (Intel Xeon).", "Together these used 26 vCPU-hours."]}}